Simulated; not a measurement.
{"formula": "Cs3K2CeF9", "space_group": "P-3m1", "property": "spin–orbit splittings at the band edges", "method": {"name": "r²SCAN with spin–orbit coupling", "program": "dft", "known_error": "In our tests on 11 semiconductors with no atom heavier than tellurium, r²SCAN's split-off energies were typically 5% under the measured ones (in Carrier and Wei, arXiv:cond-mat/0403409), while its gaps are usually too narrow, and its spin splittings have had only one test against measurement (Sakano et al., arXiv:1205.3005)."}, "notes": ["The bands, and so the gap, were made self-consistent with spin–orbit coupling, with no atom moved.", "The crystal has an inversion, which with time reversal keeps every level twofold, so no band's spins are split.", "Coordinates of k are in the reciprocal axes of the conventional cell.", "The remaining notes are on the crystal's structure and ground state.", "The gap of a halide in r²SCAN is typically 25 to 35% too narrow, by our tests."], "values": {"r²SCAN_gap_without_the_coupling_eV": 1.68, "r²SCAN_gap_with_the_coupling_eV": 1.6, "valence_top_at": "Γ", "conduction_bottom_at": "near k = (0.25, 0.25, 0.5)", "valence_spin_splitting_meV": 0, "valence_spin_splitting_coefficient_α_eV_Å": 0, "conduction_spin_splitting_meV": 0, "conduction_spin_splitting_coefficient_α_eV_Å": 0}, "structure": {"cell": {"a": 6.806, "c": 8.594}, "sites": [["Cs", "1a", 0, 0, 0], ["Cs", "2d", "1/3", "2/3", 0.2445], ["K", "2d", "1/3", "2/3", 0.8173], ["Ce", "1b", 0, 0, 0.5], ["F", "3e", 0.5, 0, 0], ["F", "6i", 0.1465, 0.8535, 0.6512]], "relaxed_in": "r²SCAN", "starting_structure": "a calculated one from the Alexandria database"}, "ground_state": {"method": "r²SCAN", "program": "dft", "energy_above_hull_meV_per_atom": 39, "magnetic_order": "none"}, "notes_on_the_results": {"notes": ["Without the coupling, neither edge is a threefold level that lies clear of the other bands, so no split-off energy is given."]}, "run_times": {"this_property": ["r²SCAN+SOC single point with band energies (15 atoms, 36 k-points, with a search for the band edges over many further k-points): 15 s on 16 vCPUs (Intel Xeon)."]}}